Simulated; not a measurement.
{"formula": "KSr2Cd2Sb3", "space_group": "Pnma", "property": "orbital make-up of the electronic states", "method": {"name": "r²SCAN+rVV10, with Löwdin's projections of the states", "program": "our DFT code", "known_error": "In our tests on 61 crystals, our DFT code and VASP agreed within 0.05 eV on a centre and 1 point on a share nine times in ten, but another choice of orbitals often changes a share by 10 to 60% of itself, and typically moves a centre by 0.1 eV, or by 0.3 for an early metal's d and 0.7 for a metal's p."}, "notes": ["Our DFT code projects the states on free atoms' orbitals, made orthogonal by Löwdin's method, and our own script averages over energy, so counts and shares are approximate.", "A shell's centre is the mean energy of the middle 80% of its filled states, over all its element's atoms, and its marks are the means around their 10% and 90% points. Its count includes its share of the bonds, so a formally empty shell has one too.", "In our tests against measurement (in arXiv:1505.05245 and arXiv:2007.11150), r²SCAN put the d states of Zn and Cd 1.6 to 3.2 eV too high.", "Energies are from the valence-band top, and states are counted down to −17 eV. A shell may have gaps between its marks, so its centre is a mean and needn't be a level. Weight in a distant band can pull a mark far out, and the centre too.", "The shares of the highest filled and the lowest empty state are means over any states that are degenerate with them. Those within 0.3 eV can differ, since a flatter band nearby can outweigh that state.", "The empty d shell of Sr is projected on for the shares, and not for the counts.", "The d shell of Sr is wide enough to take in part of the neighbours' states, so its weight in the filled states can be too high.", "These states are calculated without spin–orbit coupling, which would split Sb 5p, and could mix or swap the make-up of the band edges.", "The remaining notes are on the crystal's structure and ground state.", "The ground state's band edges weren't searched for again with spin–orbit coupling, so its gap with that may be too wide. The ground state's two gaps alone don't show whether spin–orbit coupling has inverted the bands.", "With spin–orbit coupling a gap in r²SCAN+rVV10 is usually too narrow, unless the bands are inverted, so it needn't be nearer the real one than the gap without."], "caution": "Some of these results are doubtful; see the notes after them.", "structure": {"cell": {"a": 12.703, "b": 4.841, "c": 16.355}, "sites": [["K", "4c", 0.0923, 0.25, 0.0481], ["Sr", "4c", 0.1344, 0.25, 0.7823], ["Sr", "4c", 0.399, 0.25, 0.9251], ["Cd", "4c", 0.1308, 0.25, 0.2821], ["Cd", "4c", 0.1994, 0.25, 0.5779], ["Sb", "4c", 0.29, 0.25, 0.416], ["Sb", "4c", 0.3758, 0.25, 0.6928], ["Sb", "4c", 0.4202, 0.25, 0.1287]], "relaxed_in": "r²SCAN+rVV10", "starting_structure": "a calculated one from the Materials Project"}, "values": {"filled_shells": {"K 3p": {"electrons_per_atom": 6.0, "centre_eV": -14.91, "lower_mark_eV": -15.0, "upper_mark_eV": -14.8}, "Cd 4d": {"electrons_per_atom": 10.0, "centre_eV": -9.1, "lower_mark_eV": -9.6, "upper_mark_eV": -8.5}, "Sb 5s": {"electrons_per_atom": 1.8, "centre_eV": -8.91, "lower_mark_eV": -9.9, "upper_mark_eV": -6.4}, "Sb 5p": {"electrons_per_atom": 4.7, "centre_eV": -1.86, "lower_mark_eV": -4.0, "upper_mark_eV": -0.8}}, "shares_within_0.3_eV_of_the_valence_band_top_percent": {"Sb 5p": 87, "Sr 4d": 7, "Cd 4d": 2, "the rest": 4}, "shares_within_0.3_eV_of_the_conduction_band_bottom_percent": {"Sr 4d": 39, "Sb 5p": 16, "Sb 5s": 4, "the rest": 41}, "shares_of_the_highest_filled_state_percent": {"Sb 5p": 94, "Cd 4d": 2, "Sr 4d": 2, "the rest": 2}, "shares_of_the_lowest_empty_state_percent": {"Sr 4d": 42, "Sb 5p": 12, "Sb 5s": 4, "the rest": 42}}, "ground_state": {"method": "r²SCAN+rVV10", "program": "our DFT code", "energy_above_hull_meV_per_atom": 0, "magnetic_order": "none"}, "notes_on_the_results": {"notes": ["The highest energy at which K 3p holds most of the states is −14.80 eV, and the next band begins 4.70 eV above that.", "The rest of the states lies in shells that aren't named, such as most elements' outer s, or in no orbital, as between the atoms. At the conduction-band bottom it is so large that the named shells are a poor description. Most metals' empty p shells aren't projected on, so their neighbours' counts and shares take in part of that weight.", "The remaining notes are on the crystal's structure and ground state.", "In r²SCAN+rVV10, a gap as narrow as this crystal's is often half the real one, or less."]}, "run_times": {"this_property": ["Our DFT code, r²SCAN+rVV10 single point with density of states, 2 runs (32 atoms, 54 k-points, 240-point k-mesh for the density of states): 3.7 to 4.2 min each on 16 vCPUs (AMD EPYC).", "Of these, the runs added for the analysis of the shells (methods run: r²SCAN+rVV10) used 66 vCPU-minutes.", "Of these, the runs added for the analysis of the band edges (methods run: r²SCAN+rVV10) used 59 vCPU-minutes.", "A calculation may also rest on runs that weren't added for it."]}}